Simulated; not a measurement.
{"formula": "VW5Ir6", "space_group": "Immm", "property": "electric field gradients and quadrupole couplings", "method": {"name": "r²SCAN", "program": "dft", "known_error": "In our tests on 74 crystals, 83 quadrupole couplings of various elements lay typically 10% from the measured ones, and within 25% four times in five, though small ones can be far off."}, "notes": ["Spin–orbit coupling is left out, which can move the gradients at and beside W and Ir. In our tests it moved some heavy elements' by next to nothing, and Bi's in Bi₂Se₃ by over half."], "caution": "Some of these results are doubtful; see the notes after them.", "structure": {"cell": {"a": 3.896, "b": 7.748, "c": 11.683}, "sites": [["V", "2a", 0, 0, 0], ["W", "2d", 0.5, 0, 0.5], ["W", "4i", 0, 0, 0.332], ["W", "4j", 0.5, 0, 0.165], ["Ir", "4h", 0, 0.2521, 0.5], ["Ir", "8l", 0, 0.2492, 0.1663]], "relaxed_in": "r²SCAN", "starting_structure": "a calculated one from the Alexandria database"}, "values": {"sites": null}, "ground_state": {"method": "r²SCAN", "program": "dft", "energy_above_hull_meV_per_atom": 14, "magnetic_order": "none"}, "notes_on_the_results": {"notes": ["The gradients are for atoms at rest. Vzz is the tensor's principal value of largest size, in 10²¹ V/m², and η its asymmetry. C_Q is the size of eQVzz/h, for ¹⁹¹Ir, which has spin 3/2 and Q = +816 mb (Stone, IAEA, INDC(NDS)-0833, 2021). A site's number counts its element's sites in the structure's order. None is given as a value, since a gradient at Ir didn't settle.", "The gradient at Ir1 didn't settle, since its Vzz of about +1.54 changes by 0.39 on a coarser mesh of k-points.", "At Ir2, Vzz = −2.94 at 21° to its shortest bond (to W) and η = 0.71, so ¹⁹¹Ir has C_Q = 58.0 MHz and its NQR line at 31.3 MHz. A coarser mesh of k-points changes it by 15%.", "By Löwdin's projections, Ir2's d orbitals hold 7.88 electrons, and dxy + dx²−y² − (dxz + dyz)/2 − dz² is +0.03, with z along the axis of Vzz. These counts move charge from anions to cations, so they compare only between sites with like neighbours, and to about 0.03 electron. A positive imbalance makes Vzz more positive, but uneven p orbitals, which aren't counted, often outweigh it.", "Vzz at other sites: V +2.51, W1 +5.47, W2 +5.99, W3 +3.90.", "At another element's site that isn't called unsure, a coarser mesh of k-points may change the gradient by up to a quarter, or by 0.04 × 10²¹ V/m² where it is small."]}, "run_times": {"this_property": ["r²SCAN single point with electric field gradients, 2 runs (12 atoms, 800 eV cutoff): 1.8 min (540 k-points) and 3.0 min (1,080 k-points) on 16 vCPUs (Intel Xeon).", "r²SCAN single point (12 atoms, 540 k-points): 30 s on 16 vCPUs (Intel Xeon).", "Together these used 85 vCPU-minutes."]}}